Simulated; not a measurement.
{"material": "amorphous SiO₂/largely crystalline HfO₂ with an oxide layer of 50% La and 50% Na, at 10.9×10¹⁴ cations/cm²", "family": "thinner and thicker dipole layers between amorphous silica and largely crystalline hafnia", "design": {"dopant": "Na", "codopant": "La", "share": 50, "cations": 12}, "added_cations_1e14_per_cm2": {"La": 5.44, "Na": 5.44}, "method": "Learned potentials made this structure. NEP89 quenched the two films, and PET-MAD relaxed them, and then, with every mass set to 25 u, melted the middle of the stack at 5000 K, held it at 3200 K for 4.5 ps, cooled it to 1400 K in 9 ps and then to 100 K, and relaxed it. r²SCAN at 500 eV (PAW, Γ point, dipole correction) then relaxed it for up to 12 steps, towards 0.12 eV/Å. Atoms tagged 0 stayed where the potentials put them, and those tagged 2 moved as one body. The undoped stacks' and crystalline oxides' values were calculated beforehand in the DFT code, with the same PAW files. A threshold shift is the vacuum step of a blank, which is the same stack with a layer of HfO₂, less this stack's. The blank's layer has as many cations as this one. What HSE06 adds to the blank is taken from a blank with eight. No cell was tested for whether bonds still join the silica to the hafnia.", "check_against_measurements": "At this dose the method failed its check. With La, Al and Y, mean shifts from the blank were 0.37 V off, where predicting no shift gives 0.29, though the three came out in the measured order. From the stack with no layer, which wasn't the check's zero, they were 0.20 V off. The measured values were interpolated or scaled from other doses, and the other elements and quantities are unchecked at this one. Measured with La alone, in other stacks: −55 mV for each 10¹⁴/cm² (Suarez-Segovia et al., IEEE Electron Device Letters), and −0.35 V from a cap of unknown dose (Sato et al., VLSI Symposium 2008). No measured shift was compared for Na.", "limits": "There is no silicon channel, gate metal or fixed charge, and the layer was put at the interface by hand. The potentials have no explicit long-range electrostatics. PET-MAD's energies favour large dipoles more than r²SCAN's do, so it probably exaggerates differences between layers. The slab's free faces can set its gap. The melt's height is fixed by an assumed volume for each oxide, which the added thickness mostly repeats.", "note": "This is one small glass. Its step scatters from glass to glass by 0.6 to 1.2 V, depending on the layer, so only the mean of many is a prediction. A state's shares are as the DFT code divides it among the atoms, and another division would give other shares.", "zero_of_the_shifts": "The blank only adds HfO₂ to HfO₂, which should shift nothing, yet its vacuum step lies 0.41 ± 0.05 V from that of the stack with no layer, for an unknown cause. So the zero of these shifts is unsure by about that much, and those from the blank were mostly more negative than the measured ones.", "threshold_shift_of_all_cells_V": {"mean": -1.613, "standard_error": 0.081, "cells": 126, "mean_from_the_stack_with_no_layer": -1.198}, "r2SCAN": {"vacuum_step_hafnia_less_silica_eV": -0.188, "slab_gap_eV": 4.169, "highest_filled_state_shares": {"O": 0.95, "Si": 0.0, "Hf": 0.05, "La": 0.0, "Na": 0.0}, "lowest_empty_state_shares": {"O": 0.55, "Si": 0.1, "Hf": 0.11, "La": 0.14, "Na": 0.1}, "threshold_shift_V": -1.605, "largest_force_left_eV_per_angstrom": 0.117, "dopants": {"La": {"effective_coordination_number": 5.56, "oxygen_bond_angstrom": 2.441, "share_of_its_oxygens_on_Si": 0.48, "share_of_its_oxygens_on_Hf": 0.59}, "Na": {"effective_coordination_number": 5.06, "oxygen_bond_angstrom": 2.444, "share_of_its_oxygens_on_Si": 0.69, "share_of_its_oxygens_on_Hf": 0.34}}, "Si_O_Si_bridges": 41, "oxygens_on_one_Si": 14, "O_O_bonds": 0}, "structure_from_the_learned_potentials": {"cell_angstrom": [10.5, 10.5, 30.0], "elements": "O O O O O O Si Si Si O O O Si O Si Si Si Si O O O O O Si O O O Si O O Si O O O Si O O O Si O O Si O O O O O Si Si O Si O O O O O Si O O Si O Si O Si Si Si O O Si O O O O Hf Hf O Hf Hf O O Hf O O O Hf O O O O O O O Hf O Hf O O O O O Hf Hf O O O Hf Hf Hf O Hf O Hf O O O Hf O Hf O O O O O Hf O O O O O Hf O O Hf O Hf O O O Hf O O Hf Hf O La O O Na La O Na O Na La O O La O O Na O O O Na La Na La O", "tags": "110011000000110100011000011101011011011011000001000010111000010101010111122221121222212121222121212221222112111121121212212111122212111111112212111111111111111111111111", "positions_angstrom": [[0.628, 5.973, 11.893], [2.971, 5.456, 10.763], [2.245, 6.961, 6.093], [9.739, 0.756, 5.306], [3.649, 0.477, 9.493], [9.311, 9.53, 14.689], [4.377, 3.445, 6.874], [8.325, 4.834, 6.654], [2.793, 5.748, 7.021], [3.972, 4.904, 6.242], [1.731, 2.239, 8.944], [9.006, 8.667, 5.634], [9.814, 10.418, 13.449], [0.259, 9.552, 12.469], [6.05, 4.673, 8.882], [0.793, 1.308, 15.581], [5.438, 9.182, 6.71], [8.047, 7.608, 6.431], [8.058, 1.578, 7.077], [1.653, 1.018, 11.221], [4.106, 7.783, 10.613], [2.16, 9.079, 7.843], [0.265, 2.458, 6.883], [9.608, 6.411, 8.665], [4.755, 3.789, 8.434], [6.406, 5.673, 12.185], [2.971, 6.93, 12.895], [1.39, 9.923, 11.398], [3.973, 8.956, 6.035], [2.239, 4.48, 13.282], [6.451, 1.424, 6.954], [7.535, 4.514, 14.798], [3.595, 2.652, 11.02], [10.213, 9.863, 7.513], [9.516, 6.016, 11.808], [8.831, 4.494, 11.879], [1.187, 9.284, 5.436], [5.489, 6.024, 9.537], [6.499, 3.37, 14.239], [9.506, 5.06, 7.767], [9.204, 6.368, 10.222], [2.187, 5.651, 12.21], [5.422, 9.258, 8.353], [1.712, 4.614, 7.493], [3.032, 2.526, 6.76], [6.487, 8.022, 6.304], [5.645, 2.652, 6.242], [3.908, 6.389, 9.827], [9.346, 2.083, 6.217], [3.34, 6.514, 8.333], [2.411, 8.58, 6.307], [6.914, 4.845, 7.501], [6.927, 3.968, 10.082], [8.411, 7.38, 8.04], [0.77, 9.396, 9.996], [5.195, 8.343, 12.98], [2.73, 1.68, 10.12], [0.404, 7.352, 8.436], [8.251, 6.157, 5.717], [1.647, 2.975, 7.515], [6.047, 0.08, 6.151], [3.819, 8.146, 12.189], [5.942, 1.275, 8.487], [7.174, 4.389, 11.669], [10.173, 9.781, 5.892], [5.223, 0.071, 9.375], [8.738, 3.546, 5.733], [6.018, 10.332, 10.734], [0.667, 8.96, 8.457], [6.817, 3.069, 12.585], [2.793, 9.393, 12.019], [6.985, 1.972, 14.913], [6.362, 6.983, 19.227], [1.908, 4.376, 23.162], [8.905, 4.37, 23.168], [0.156, 0.234, 22.87], [0.162, 6.959, 24.263], [7.295, 8.135, 20.56], [5.483, 9.282, 20.968], [7.159, 5.485, 22.883], [9.27, 0.221, 19.197], [7.159, 0.236, 22.877], [5.411, 5.816, 24.694], [0.141, 2.956, 22.679], [3.658, 1.706, 24.263], [1.054, 10.371, 16.255], [1.906, 0.566, 24.68], [4.856, 9.179, 18.227], [5.405, 3.004, 24.647], [1.864, 9.053, 20.983], [1.916, 8.259, 24.626], [3.675, 8.208, 22.674], [0.152, 1.708, 24.262], [8.839, 6.989, 20.734], [3.666, 6.961, 24.262], [7.02, 3.975, 18.651], [8.912, 8.257, 24.64], [2.734, 4.906, 17.155], [1.912, 5.82, 24.686], [1.9, 3.006, 24.629], [5.412, 9.621, 23.158], [0.054, 8.066, 20.585], [8.908, 0.561, 24.688], [3.661, 0.236, 22.868], [5.416, 8.258, 24.638], [6.995, 3.174, 20.53], [5.794, 0.33, 19.291], [5.411, 4.37, 23.171], [6.047, 9.188, 15.65], [3.302, 2.127, 20.668], [1.977, 4.023, 21.032], [6.444, 8.099, 17.324], [5.403, 0.561, 24.686], [8.946, 3.845, 20.968], [5.653, 1.277, 17.551], [7.155, 1.707, 24.27], [8.981, 9.604, 21.004], [8.907, 9.62, 23.161], [2.791, 2.79, 18.834], [8.914, 5.814, 24.692], [3.666, 2.957, 22.682], [10.36, 9.036, 18.746], [3.663, 5.483, 22.878], [1.498, 3.283, 17.441], [5.602, 6.47, 16.56], [5.49, 4.429, 20.958], [10.328, 2.454, 16.218], [8.899, 3.004, 24.646], [7.154, 2.954, 22.685], [1.91, 9.625, 23.154], [7.383, 9.416, 18.962], [0.158, 5.482, 22.877], [3.64, 8.782, 20.139], [7.654, 1.444, 19.505], [0.366, 2.974, 20.66], [0.72, 6.452, 19.765], [0.222, 4.747, 17.821], [8.896, 0.196, 17.248], [1.582, 6.374, 18.024], [3.257, 7.137, 18.998], [0.156, 8.207, 22.677], [7.164, 6.961, 24.269], [9.922, 8.987, 16.597], [7.165, 8.206, 22.68], [6.828, 6.767, 14.207], [10.352, 1.975, 18.953], [8.817, 6.92, 12.917], [9.245, 2.817, 13.462], [3.243, 2.403, 13.269], [4.365, 0.652, 14.286], [7.623, 1.448, 10.655], [3.65, 0.261, 19.666], [6.592, 7.994, 10.261], [6.392, 10.408, 13.655], [0.356, 1.145, 14.004], [1.532, 1.41, 21.051], [4.945, 5.252, 18.645], [8.604, 0.632, 12.684], [5.4, 1.809, 20.638], [3.608, 5.443, 15.086], [0.749, 7.429, 16.594], [8.348, 7.663, 16.629], [4.951, 3.738, 14.368], [8.961, 5.424, 19.217], [7.844, 2.342, 17.08], [9.604, 5.758, 15.956], [3.983, 0.136, 16.456], [2.24, 2.116, 15.78]]}, "structure_after_r2SCAN": {"cell_angstrom": [10.5, 10.5, 30.0], "elements": "O O O O O O Si Si Si O O O Si O Si Si Si Si O O O O O Si O O O Si O O Si O O O Si O O O Si O O Si O O O O O Si Si O Si O O O O O Si O O Si O Si O Si Si Si O O Si O O O O Hf Hf O Hf Hf O O Hf O O O Hf O O O O O O O Hf O Hf O O O O O Hf Hf O O O Hf Hf Hf O Hf O Hf O O O Hf O Hf O O O O O Hf O O O O O Hf O O Hf O Hf O O O Hf O O Hf Hf O La O O Na La O Na O Na La O O La O O Na O O O Na La Na La O", "tags": "110011000000110100011000011101011011011011000001000010111000010101010111122221121222212121222121212221222112111121121212212111122212111111112212111111111111111111111111", "positions_angstrom": [[0.674, 6.15, 11.675], [3.028, 5.439, 10.773], [2.245, 6.961, 6.093], [9.739, 0.756, 5.306], [3.627, 0.443, 9.427], [8.942, 9.681, 14.392], [4.377, 3.445, 6.874], [8.325, 4.834, 6.654], [2.793, 5.748, 7.021], [3.972, 4.904, 6.242], [1.731, 2.239, 8.944], [9.006, 8.667, 5.634], [9.631, 10.519, 13.198], [0.185, 9.588, 12.402], [6.05, 4.673, 8.882], [0.564, 1.396, 15.341], [5.438, 9.182, 6.71], [8.047, 7.608, 6.431], [8.058, 1.578, 7.077], [1.686, 1.038, 11.202], [4.059, 7.813, 10.545], [2.16, 9.079, 7.843], [0.265, 2.458, 6.883], [9.608, 6.411, 8.665], [4.755, 3.789, 8.434], [6.562, 5.843, 12.006], [2.995, 6.962, 12.858], [1.362, 9.954, 11.383], [3.973, 8.956, 6.035], [2.039, 4.603, 13.254], [6.451, 1.424, 6.954], [7.458, 4.574, 14.729], [3.662, 2.649, 10.901], [10.213, 9.863, 7.513], [9.562, 6.064, 11.787], [8.916, 4.521, 11.816], [1.187, 9.284, 5.436], [5.491, 6.031, 9.515], [6.404, 3.489, 14.101], [9.506, 5.06, 7.767], [9.149, 6.421, 10.214], [2.155, 5.733, 12.151], [5.422, 9.258, 8.353], [1.712, 4.614, 7.493], [3.032, 2.526, 6.76], [6.487, 8.022, 6.304], [5.645, 2.652, 6.242], [3.92, 6.389, 9.814], [9.346, 2.083, 6.217], [3.34, 6.514, 8.333], [2.411, 8.58, 6.307], [6.914, 4.845, 7.501], [6.995, 3.992, 10.021], [8.411, 7.38, 8.04], [0.761, 9.436, 9.972], [5.22, 8.379, 12.831], [2.754, 1.659, 10.077], [0.404, 7.352, 8.436], [8.251, 6.157, 5.717], [1.647, 2.975, 7.515], [6.047, 0.08, 6.151], [3.808, 8.183, 12.12], [5.942, 1.275, 8.487], [7.262, 4.492, 11.581], [10.173, 9.781, 5.892], [5.206, 0.058, 9.36], [8.738, 3.546, 5.733], [5.966, 10.354, 10.738], [0.667, 8.96, 8.457], [6.789, 3.214, 12.48], [2.742, 9.389, 12.005], [6.84, 2.062, 14.739], [5.944, 7.107, 18.926], [1.45, 4.498, 22.85], [8.447, 4.492, 22.856], [-0.302, 0.357, 22.558], [-0.297, 7.082, 23.951], [6.864, 8.247, 20.277], [5.044, 9.406, 20.664], [6.701, 5.607, 22.571], [8.819, 0.304, 18.931], [6.701, 0.358, 22.565], [4.952, 5.938, 24.382], [-0.318, 3.078, 22.367], [3.199, 1.829, 23.951], [0.723, 10.45, 16.008], [1.448, 0.689, 24.368], [4.459, 9.301, 17.929], [4.947, 3.126, 24.335], [1.416, 9.173, 20.667], [1.458, 8.382, 24.314], [3.217, 8.331, 22.362], [-0.306, 1.83, 23.95], [8.402, 7.095, 20.401], [3.208, 7.084, 23.95], [6.63, 4.111, 18.374], [8.454, 8.379, 24.328], [2.468, 5.13, 16.768], [1.454, 5.942, 24.374], [1.442, 3.128, 24.317], [4.954, 9.744, 22.846], [-0.374, 8.156, 20.278], [8.45, 0.684, 24.376], [3.203, 0.358, 22.556], [4.958, 8.38, 24.326], [6.557, 3.294, 20.242], [5.366, 0.479, 18.998], [4.953, 4.493, 22.859], [5.742, 9.34, 15.44], [2.864, 2.282, 20.361], [1.519, 4.148, 20.705], [6.088, 8.242, 17.085], [4.945, 0.683, 24.374], [8.487, 4.0, 20.675], [5.279, 1.415, 17.269], [6.697, 1.83, 23.958], [8.534, 9.696, 20.713], [8.449, 9.743, 22.849], [2.514, 3.026, 18.512], [8.456, 5.936, 24.38], [3.207, 3.079, 22.37], [9.932, 9.139, 18.453], [3.205, 5.606, 22.566], [1.34, 3.502, 17.038], [5.323, 6.602, 16.228], [5.033, 4.551, 20.643], [10.134, 2.584, 15.942], [8.441, 3.127, 24.334], [6.695, 3.077, 22.373], [1.452, 9.748, 22.842], [6.975, 9.532, 18.669], [-0.3, 5.604, 22.565], [3.202, 8.936, 19.837], [7.208, 1.547, 19.269], [-0.108, 3.112, 20.348], [0.304, 6.572, 19.43], [-0.038, 4.85, 17.471], [8.511, 0.3, 16.962], [1.222, 6.522, 17.718], [2.867, 7.271, 18.704], [-0.303, 8.329, 22.365], [6.706, 7.084, 23.957], [9.561, 9.12, 16.324], [6.707, 8.328, 22.368], [6.763, 6.858, 14.186], [9.753, 2.098, 18.705], [8.958, 6.856, 13.022], [9.107, 2.9, 13.439], [3.164, 2.574, 13.128], [4.263, 0.795, 13.968], [7.514, 1.57, 10.476], [3.22, 0.404, 19.356], [6.548, 7.899, 10.528], [6.327, 10.535, 13.447], [0.14, 1.24, 13.77], [1.082, 1.552, 20.666], [4.565, 5.355, 18.361], [8.5, 0.729, 12.331], [4.948, 1.95, 20.346], [3.546, 5.69, 14.874], [0.413, 7.587, 16.298], [7.992, 7.768, 16.289], [4.872, 3.929, 14.185], [8.566, 5.564, 18.83], [7.651, 2.54, 16.905], [9.582, 5.895, 15.346], [3.74, 0.187, 16.11], [2.045, 2.145, 15.502]]}, "run_times": ["melt and quench of 2 cells with the learned potential PET-MAD, 64 runs (168 atoms): 3,001 to 10,819 s each on 4 vCPUs (AMD EPYC, Intel Xeon).", "r²SCAN relaxation, 126 runs (168 atoms): 140 to 1,086 s each on 16 vCPUs (AMD EPYC, Intel Xeon).", "HSE06 single point, 4 runs (168 atoms): 629 to 934 s each on 16 vCPUs (AMD EPYC, Intel Xeon)."]}